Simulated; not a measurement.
{"material": "amorphous SiO₂/largely crystalline HfO₂ with an oxide layer of 50% Lu and 50% Nd", "family": "dipole layers between amorphous silica and largely crystalline hafnia", "design": {"dopant": "Lu", "codopant": "Nd", "share": 50}, "added_cations_1e14_per_cm2": {"Lu": 3.63, "Nd": 3.63}, "method": "Learned potentials made this structure. NEP89 quenched the two films, and PET-MAD relaxed them, and then, with every mass set to 25 u, melted the middle of the stack at 5000 K, held it at 3200 K for 4.5 ps, cooled it to 1400 K in 9 ps and then to 100 K, and relaxed it. r²SCAN in our DFT code at 500 eV (PAW, Γ point, dipole correction) then relaxed it for up to 12 steps, towards 0.12 eV/Å. Atoms tagged 0 stayed where the potentials put them, and those tagged 2 moved as one body. The undoped stacks' and crystalline oxides' values were calculated beforehand in our DFT code, with the same PAW files. A threshold shift is the vacuum step of a blank, which is the same stack with a layer of HfO₂, less this stack's. The learned potential is poor for open 4f shells, so it melted La in place of Nd, and only the DFT relaxation tells the two apart. There Nd is trivalent, with its 4f electrons held in the core, so their levels are left out of the gap.", "check_against_measurements": "This method missed its check: for six elements, differences between mean shifts were 0.32 V off, where 0.25 was allowed and predicting no change gives 0.44. That supports a large change's direction, and not its size. The other quantities are unchecked. No measured shift was compared for Lu. No measured shift was compared for Nd.", "limits": "There is no silicon channel, gate metal or fixed charge, and the layer was put at the interface by hand. The potentials have no explicit long-range electrostatics. PET-MAD's energies favour large dipoles more than r²SCAN's do, so it probably exaggerates differences between layers. The slab's free faces can set its gap. The melt's height is fixed by an assumed volume for each oxide, which the added thickness mostly repeats.", "note": "This is one small glass. Its step scatters from glass to glass by 0.6 to 1.2 V, depending on the layer, so only the mean of many is a prediction. A state's shares are as our DFT code divides it among the atoms, and another division would give other shares.", "caution": "Some of these results are doubtful; see the notes after them.", "zero_of_the_shifts": "The blank only adds HfO₂ to HfO₂, which should shift nothing, yet its vacuum step lies 0.26 ± 0.05 V from that of the stack with no layer, for an unknown cause. So the zero of these shifts is unsure by about that much, and those from the blank were mostly more negative than the measured ones.", "threshold_shift_of_all_cells_V": {"mean": -0.295, "standard_error": 0.064, "cells": 128, "mean_from_the_stack_with_no_layer": -0.03}, "r2SCAN": {"vacuum_step_hafnia_less_silica_eV": -1.893, "slab_gap_eV": 3.939, "highest_filled_state_shares": {"Si": 0.02, "O": 0.92, "Hf": 0.0, "Nd": 0.0, "Lu": 0.06}, "lowest_empty_state_shares": {"Si": 0.0, "O": 0.42, "Hf": 0.56, "Nd": 0.02, "Lu": 0.0}, "threshold_shift_V": -0.508, "largest_force_left_eV_per_angstrom": 1.316, "dopants": {"Lu": {"effective_coordination_number": 4.39, "oxygen_bond_angstrom": 2.169, "share_of_its_oxygens_on_Si": 0.82, "share_of_its_oxygens_on_Hf": 0.18}, "Nd": {"effective_coordination_number": 5.5, "oxygen_bond_angstrom": 2.4, "share_of_its_oxygens_on_Si": 0.58, "share_of_its_oxygens_on_Hf": 0.53}}, "Si_O_Si_bridges": 38, "oxygens_on_one_Si": 20, "O_O_bonds": 0}, "structure_from_the_learned_potentials": {"cell_angstrom": [10.5, 10.5, 29.0], "elements": "Si O O O O O Si Si Si O O Si O O O O Si O Si O O Si Si O O O Si O O Si O O Si Si O Si O Si O O Si Si Si O O O O O Si O O O O O O O O O Si O O O Si O Si O Si O O O Si O Hf Hf Hf O O O O O O O O O O O O Hf Hf Hf O O Hf Hf Hf O Hf Hf O Hf Hf O O O O O Hf O O O Hf Hf O Hf O O O Hf O Hf O O O O O O O O Hf O O O O O O Hf Hf Hf O Hf O O O O O Nd O O Nd O Lu Lu Lu Lu O Nd O Nd O O O O O O", "tags": "11100010111010010101100000010100011110001100100101010010101101101001010122221122211221111112112221212121112211112111221221111222221221212221112211111111111111111111", "positions_angstrom": [[9.754, 6.426, 10.938], [8.987, 5.508, 9.823], [2.954, 9.274, 11.642], [1.648, 9.165, 5.557], [3.771, 7.743, 5.179], [7.476, 1.032, 5.82], [4.544, 3.568, 16.818], [8.667, 5.42, 8.233], [8.264, 6.031, 13.644], [5.937, 3.053, 16.265], [5.722, 4.005, 11.009], [5.131, 8.196, 5.966], [8.493, 4.816, 14.707], [7.151, 5.95, 8.114], [3.136, 3.356, 7.123], [1.082, 0.41, 12.356], [9.757, 3.975, 6.211], [6.769, 6.267, 13.132], [4.71, 3.02, 7.095], [3.99, 1.989, 10.999], [1.898, 4.326, 9.282], [0.182, 9.459, 6.173], [2.316, 7.725, 5.876], [6.136, 0.165, 7.842], [9.752, 8.157, 5.836], [8.655, 4.036, 7.4], [6.038, 0.501, 6.283], [5.153, 7.854, 11.892], [9.465, 2.635, 5.406], [1.588, 4.645, 10.872], [4.958, 1.707, 6.157], [1.26, 6.576, 5.456], [10.224, 6.617, 6.021], [4.217, 8.671, 10.868], [4.089, 2.427, 17.92], [5.289, 2.635, 10.281], [8.658, 10.102, 12.247], [5.891, 5.716, 7.125], [1.317, 1.88, 8.424], [0.708, 3.971, 6.928], [6.368, 0.058, 9.449], [3.088, 5.513, 15.006], [0.189, 0.71, 8.583], [9.818, 6.382, 7.592], [0.324, 10.441, 15.164], [0.458, 9.828, 7.749], [9.933, 0.17, 5.457], [6.482, 1.453, 10.265], [9.016, 1.282, 6.174], [0.755, 3.373, 11.486], [6.062, 6.858, 5.951], [10.178, 0.169, 10.042], [9.345, 1.273, 7.794], [4.539, 5.926, 8.016], [3.619, 7.544, 9.86], [2.402, 7.455, 7.486], [9.493, 8.042, 10.765], [9.585, 5.311, 5.283], [1.869, 9.57, 12.794], [2.973, 4.652, 11.714], [4.741, 8.423, 7.537], [2.774, 10.127, 14.114], [1.81, 0.678, 15.038], [5.104, 2.772, 8.639], [9.059, 9.643, 10.721], [5.697, 9.625, 5.46], [1.774, 3.389, 7.993], [0.831, 6.086, 10.864], [5.662, 4.224, 6.525], [9.272, 5.863, 12.387], [3.788, 7.325, 8.293], [7.708, 9.691, 9.795], [4.484, 4.588, 23.381], [7.984, 9.841, 23.399], [6.233, 1.924, 22.284], [7.984, 0.809, 22.006], [6.256, 4.757, 19.95], [9.921, 2.857, 15.738], [6.235, 8.547, 23.768], [4.485, 3.336, 21.796], [7.987, 8.59, 21.814], [3.478, 4.035, 15.72], [5.87, 9.368, 15.383], [6.231, 5.736, 23.813], [6.23, 0.49, 23.82], [4.699, 4.825, 17.896], [2.812, 2.172, 20.133], [4.555, 8.863, 19.669], [1.01, 8.839, 19.754], [6.305, 6.17, 18.57], [6.307, 9.899, 19.499], [4.484, 0.808, 21.999], [0.982, 3.598, 19.641], [9.812, 0.863, 18.53], [4.483, 9.843, 23.396], [0.983, 0.81, 22.0], [0.983, 4.59, 23.386], [7.944, 3.471, 19.607], [4.486, 8.588, 21.812], [2.649, 0.852, 18.423], [7.982, 4.588, 23.384], [0.955, 10.157, 18.164], [2.734, 0.493, 23.817], [1.02, 4.902, 17.935], [2.776, 9.961, 19.944], [2.791, 4.697, 19.755], [2.735, 7.178, 22.293], [9.73, 3.296, 23.759], [9.664, 2.192, 20.128], [2.82, 6.518, 16.314], [4.538, 3.466, 19.754], [8.01, 3.259, 16.05], [9.737, 8.549, 23.769], [8.026, 8.872, 19.651], [9.751, 7.459, 20.105], [7.777, 1.571, 15.021], [7.984, 6.064, 22.001], [9.733, 1.927, 22.288], [1.668, 5.245, 14.332], [9.735, 7.18, 22.294], [2.735, 5.737, 23.814], [9.741, 10.013, 20.047], [7.849, 4.809, 17.847], [4.283, 10.024, 17.923], [4.58, 7.381, 18.171], [2.735, 3.297, 23.752], [0.979, 3.336, 21.802], [9.735, 0.492, 23.821], [2.734, 1.926, 22.282], [7.983, 3.337, 21.799], [6.232, 7.44, 20.172], [9.733, 5.737, 23.814], [0.985, 6.061, 22.0], [2.795, 7.428, 20.117], [0.984, 8.587, 21.812], [9.742, 6.27, 18.369], [0.984, 9.843, 23.395], [6.234, 7.179, 22.292], [6.232, 3.295, 23.753], [2.699, 6.227, 18.412], [9.695, 4.691, 19.716], [6.208, 2.261, 20.055], [4.485, 6.062, 21.995], [2.734, 8.549, 23.766], [7.943, 7.358, 18.241], [6.45, 0.477, 17.187], [5.086, 9.763, 10.087], [10.059, 6.539, 16.359], [9.688, 1.518, 13.608], [8.597, 7.564, 14.244], [4.911, 5.619, 12.094], [10.362, 8.242, 15.092], [0.413, 4.665, 15.809], [2.36, 2.273, 12.209], [8.426, 10.012, 17.854], [3.845, 8.76, 15.963], [1.046, 7.437, 18.301], [6.797, 8.754, 13.321], [1.078, 8.319, 13.417], [2.697, 0.63, 16.36], [8.201, 2.21, 17.935], [1.662, 2.089, 14.291], [0.98, 2.167, 18.251], [4.246, 6.124, 14.121]]}, "structure_after_r2SCAN": {"cell_angstrom": [10.5, 10.5, 29.0], "elements": "Si O O O O O Si Si Si O O Si O O O O Si O Si O O Si Si O O O Si O O Si O O Si Si O Si O Si O O Si Si Si O O O O O Si O O O O O O O O O Si O O O Si O Si O Si O O O Si O Hf Hf Hf O O O O O O O O O O O O Hf Hf Hf O O Hf Hf Hf O Hf Hf O Hf Hf O O O O O Hf O O O Hf Hf O Hf O O O Hf O Hf O O O O O O O O Hf O O O O O O Hf Hf Hf O Hf O O O O O Nd O O Nd O Lu Lu Lu Lu O Nd O Nd O O O O O O", "tags": "11100010111010010101100000010100011110001100100101010010101101101001010122221122211221111112112221212121112211112111221221111222221221212221112211111111111111111111", "positions_angstrom": [[9.832, 6.506, 10.855], [9.032, 5.516, 9.819], [2.645, 9.473, 11.106], [1.648, 9.165, 5.557], [3.771, 7.743, 5.179], [7.476, 1.032, 5.82], [4.847, 3.746, 16.329], [8.667, 5.42, 8.233], [8.128, 6.326, 13.252], [6.138, 3.079, 15.707], [5.913, 4.075, 10.837], [5.131, 8.196, 5.966], [7.807, 5.134, 14.242], [7.151, 5.95, 8.114], [3.136, 3.356, 7.123], [1.219, 0.83, 12.155], [9.757, 3.975, 6.211], [6.991, 6.806, 12.178], [4.71, 3.02, 7.095], [4.222, 2.03, 11.086], [1.881, 4.412, 9.194], [0.182, 9.459, 6.173], [2.316, 7.725, 5.876], [6.136, 0.165, 7.842], [9.752, 8.157, 5.836], [8.655, 4.036, 7.4], [6.038, 0.501, 6.283], [4.732, 8.282, 12.208], [9.465, 2.635, 5.406], [1.645, 4.808, 10.753], [4.958, 1.707, 6.157], [1.26, 6.576, 5.456], [10.224, 6.617, 6.021], [4.097, 8.857, 10.866], [4.422, 2.673, 17.475], [5.434, 2.674, 10.239], [8.754, 10.22, 12.12], [5.891, 5.716, 7.125], [1.317, 1.88, 8.424], [0.708, 3.971, 6.928], [6.414, 0.087, 9.423], [3.544, 5.715, 14.52], [0.189, 0.71, 8.583], [9.818, 6.382, 7.592], [0.452, 10.704, 14.952], [0.458, 9.828, 7.749], [9.933, 0.17, 5.457], [6.626, 1.499, 10.187], [9.016, 1.282, 6.174], [0.852, 3.588, 11.481], [6.062, 6.858, 5.951], [10.223, 0.201, 10.034], [9.345, 1.273, 7.794], [4.539, 5.926, 8.016], [3.882, 7.511, 9.903], [2.402, 7.455, 7.486], [9.535, 8.093, 10.616], [9.585, 5.311, 5.283], [1.79, 9.853, 12.424], [3.127, 4.785, 11.405], [4.741, 8.423, 7.537], [2.787, 10.251, 13.724], [1.942, 0.838, 14.748], [5.104, 2.772, 8.639], [9.108, 9.665, 10.634], [5.697, 9.625, 5.46], [1.774, 3.389, 7.993], [0.923, 6.254, 10.711], [5.662, 4.224, 6.525], [9.482, 6.035, 12.376], [3.788, 7.325, 8.293], [7.727, 9.681, 9.757], [4.962, 4.786, 22.819], [8.462, 10.038, 22.837], [6.712, 2.122, 21.722], [8.462, 1.006, 21.445], [6.695, 4.984, 19.4], [9.948, 3.465, 14.833], [6.713, 8.744, 23.206], [4.963, 3.533, 21.234], [8.466, 8.788, 21.252], [3.65, 4.237, 15.379], [6.143, 9.674, 14.945], [6.71, 5.933, 23.252], [6.708, 0.687, 23.258], [5.154, 5.046, 17.315], [3.189, 2.385, 19.609], [5.067, 9.108, 19.126], [1.468, 9.024, 19.201], [6.766, 6.38, 17.989], [6.822, 10.109, 18.97], [4.962, 1.006, 21.437], [1.461, 3.777, 19.084], [10.24, 1.046, 17.94], [4.961, 10.04, 22.834], [1.461, 1.007, 21.438], [1.462, 4.787, 22.824], [8.388, 3.638, 19.025], [4.964, 8.786, 21.25], [3.106, 1.046, 17.955], [8.46, 4.786, 22.822], [1.418, 10.4, 17.707], [3.212, 0.69, 23.255], [1.587, 5.144, 17.472], [3.255, 10.148, 19.447], [3.306, 4.923, 19.236], [3.213, 7.376, 21.731], [10.208, 3.494, 23.197], [10.158, 2.381, 19.563], [3.436, 6.808, 15.744], [5.012, 3.72, 19.226], [8.132, 3.665, 15.488], [10.215, 8.746, 23.208], [8.512, 9.031, 19.061], [10.272, 7.634, 19.528], [8.041, 1.76, 14.658], [8.462, 6.261, 21.439], [10.211, 2.124, 21.726], [2.096, 5.526, 13.88], [10.213, 7.377, 21.732], [3.214, 5.935, 23.252], [10.167, 10.202, 19.489], [8.118, 4.902, 17.255], [4.759, 10.326, 17.442], [5.062, 7.641, 17.629], [3.213, 3.494, 23.19], [1.457, 3.534, 21.24], [10.213, 0.689, 23.259], [3.212, 2.123, 21.72], [8.461, 3.534, 21.237], [6.736, 7.645, 19.603], [10.212, 5.934, 23.252], [1.463, 6.259, 21.438], [3.234, 7.624, 19.556], [1.462, 8.785, 21.25], [10.31, 6.443, 17.742], [1.462, 10.041, 22.833], [6.712, 7.377, 21.73], [6.711, 3.492, 23.191], [3.214, 6.459, 17.875], [10.131, 4.859, 19.041], [6.665, 2.465, 19.502], [4.963, 6.259, 21.433], [3.212, 8.747, 23.204], [8.463, 7.477, 17.654], [6.935, 0.706, 16.588], [5.154, 9.832, 10.15], [10.51, 6.417, 15.736], [9.808, 1.753, 13.207], [8.417, 7.764, 14.063], [5.066, 5.84, 11.571], [10.307, 8.366, 14.742], [1.177, 4.43, 15.395], [2.611, 2.656, 12.21], [8.911, 10.136, 17.26], [4.13, 9.118, 15.532], [1.536, 7.694, 17.643], [6.836, 9.089, 12.87], [0.843, 8.689, 12.981], [3.05, 0.738, 15.905], [8.653, 2.4, 17.374], [1.84, 2.373, 14.24], [1.393, 2.44, 17.582], [4.844, 5.829, 13.632]]}, "notes_on_the_results": {"known_limit": "Where our DFT code holds a lanthanide's 4f shell in the core, it uses pslibrary's PAW files with an added f projector. That projector was set by agreement with VASP, so a repeat in VASP isn't wholly independent. "}, "run_times": ["melt and quench of 2 cells with the learned potential PET-MAD, 64 runs (164 atoms): 2,451 to 6,297 s each on 4 vCPUs (AMD EPYC, Intel Xeon).", "r²SCAN relaxation in our DFT code, 128 runs (164 atoms): 128 to 1,250 s each on 16 vCPUs (AMD EPYC, Intel Xeon).", "HSE06 single point in our DFT code, 4 runs (164 atoms): 422 to 1,020 s each on 16 vCPUs (AMD EPYC, Intel Xeon)."]}